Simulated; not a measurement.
{"formula": "Ba2BiNbO6", "space_group": "C2/m", "property": "spin–orbit splittings at the band edges", "method": {"name": "r²SCAN with spin–orbit coupling", "program": "dft", "known_error": "In our tests on 11 semiconductors with no atom heavier than tellurium, r²SCAN's split-off energies were typically 5% under the measured ones (in Carrier and Wei, arXiv:cond-mat/0403409), while its gaps are usually too narrow, and its spin splittings have had only one test against measurement (Sakano et al., arXiv:1205.3005)."}, "notes": ["The bands, and so the gap, were made self-consistent with spin–orbit coupling, with no atom moved.", "The crystal has an inversion, which with time reversal keeps every level twofold, so no band's spins are split.", "Coordinates of k are in the reciprocal axes of the conventional cell.", "The remaining notes are on the crystal's structure and ground state.", "With spin–orbit coupling a gap in r²SCAN is usually too narrow, so it needn't be nearer the real one than the gap without."], "values": {"r²SCAN_gap_without_the_coupling_eV": 2.38, "r²SCAN_gap_with_the_coupling_eV": 2.01, "valence_top_at": "zone-boundary point k = (0.5, 0.5, 0)", "conduction_bottom_at": "zone-boundary point k = (1, 0, −0.5)", "valence_spin_splitting_meV": 0, "valence_spin_splitting_coefficient_α_eV_Å": 0, "conduction_spin_splitting_meV": 0, "conduction_spin_splitting_coefficient_α_eV_Å": 0}, "measured": ["Measured on Ba2BiNbO6 (double perovskite, R-3): band gap 2.8 eV (film, 300 K, UV-vis-NIR absorption)."], "structure": {"cell": {"a": 10.46, "b": 6.045, "c": 6.111, "beta": 125.28}, "sites": [["Ba", "4i", 0.2489, 0, 0.744], ["Bi", "2a", 0, 0, 0], ["Nb", "2d", 0, 0.5, 0.5], ["O", "4i", 0.271, 0, 0.2064], ["O", "8j", 0.0351, 0.2675, 0.3075]], "relaxed_in": "r²SCAN", "starting_structure": "a calculated one from the Open Quantum Materials Database"}, "ground_state": {"method": "r²SCAN", "program": "dft", "energy_above_hull_meV_per_atom": 22, "magnetic_order": "none"}, "notes_on_the_results": {"notes": ["Without the coupling, the conduction edge at the zone-boundary point k = (1, 0, −0.5) has three levels within 859 meV. With it, the second pair of levels there lies 672 meV higher than the first, and the third 1.19 eV higher. The closest fit to one threefold level has a split-off energy of 726 meV. That doesn't count as a value, since levels so far apart may be unrelated, and fit by chance.", "Without the coupling, the valence edge isn't a threefold level that lies clear of the other bands, so it gets no split-off energy.", "The remaining notes are on the crystal's structure and ground state.", "The crystal's relaxation began in space group P-1 with 10 atoms in the primitive cell, and ended within 0.03 Å of the higher symmetry of space group C2/m.", "Without spin–orbit coupling, a wide gap in r²SCAN of an oxide of Bi is typically within about 10% of the measured edge of absorption."]}, "run_times": {"this_property": ["r²SCAN+SOC single point with band energies (10 atoms, 4×4×4 k-mesh, with a search for the band edges over many further k-points): 13 s on 16 vCPUs (AMD EPYC)."]}}